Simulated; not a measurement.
{"material": "4 layers of InSe, stacked as AbbA BaaB AccA CaaC", "series": ["4 layers of InSe: the stacking changes"], "method": "Plane-wave PAW DFT in VASP, with static nuclei and a dipole correction, for a free-standing stack. It's relaxed in r²SCAN+rVV10 at 380 eV and 9×9 k-points, and again in each of rev-vdW-DF2, optB86b-vdW and LDA, on that method's own lattice. The lattice is the lone layer's. HSE06-D3(BJ) gives single points on the r²SCAN+rVV10 structures, at 350 eV and 6×6 k-points. Levels are generalised Kohn–Sham ones, on the mesh and the lines of symmetry, or for HSE06 on its mesh and at the main method's edges and valleys. Spin–orbit coupling is left out unless it's named, and starts with spin were tried in r²SCAN+rVV10. Each layer's type of structure is assumed, and it may never have been made in that form. The stacking is chosen, and keeps its threefold symmetry. It needn't be the lowest. The FFT grids are set by hand, so that compared runs share them, and VASP warns wherever one is under its accurate size.", "definitions": "A stacking's letters are its planes' sites from the bottom, with capitals for the anions and a space between layers. Two layers are parallel if the sites run the same way from the first plane of each to its second. The binding energy is against the layers alone on the same lattice, per area of one interface, and a spacing is between the facing planes of atoms. The potential's step is the electrostatic potential in the vacuum above less that below, and so is positive where the dipole points up. An electron's vacuum level is that much higher below than above. The polarisation is the dipole per area, which is ε₀ times the step. The moved electrons are those that cross the middle of a gap as the layers are put together.", "known_errors": ["Against measurements, r²SCAN+rVV10's mean absolute error, as a share of their mean, is 16% for the steps of BN's and four dichalcogenides' parallel stacks of 2 to 6 layers (chiefly Wang et al., arXiv:2108.07659, and Cao et al., arXiv:2407.20303; 14 values, mostly too low; 18% in changes between like cases, with 13 of 16 the right way; mark met); 0.3% for hexagonal layers' lattice constants, against their bulk crystals' (11 values, mostly too high; 2.2% in changes between like cases, with 53 of 53 the right way; mark met); 1.6% for the distances between layers' middles, against their bulk crystals' (13 values, mostly too high; 3.4% in changes between like cases, with 67 of 67 the right way; mark met). The marks are our own, and were set beforehand.", "r²SCAN+rVV10's steps are 10% off measured ones in bilayers and 20% in thicker stacks, for BN and dichalcogenides. It puts MoS₂'s above those of WS₂, MoSe₂ and WSe₂, where the one study of all four puts it lowest.", "The LDA has no long-range dispersion. Its binding energies in an early sample of bilayers differ from r²SCAN+rVV10's by 34% (144 cases, mostly below, and 50% at worst).", "Band edges and gaps weren't checked against measurements. These methods' gaps, HSE06's included, are usually under a free layer's quasiparticle gap."], "doubts": ["Some of these results are doubtful; see the notes after them."], "layers": [{"layer": "InSe", "structure": "of GaSe's type", "r²SCAN+rVV10": {"own_lattice_constant_A": 4.005, "strain_percent": 0.0, "size_of_its_own_step_V": 0.0}}], "each_layer_against_the_one_below": ["antiparallel", "parallel", "antiparallel"], "lattice_constant_A": {"r²SCAN+rVV10": 4.005, "rev-vdW-DF2": 4.035, "optB86b-vdW": 4.022, "LDA": 3.951}, "binding_energy_meV_per_A2": {"r²SCAN+rVV10": 14.84, "LDA": 9.94}, "spacings_from_the_bottom_A": {"r²SCAN+rVV10": [3.161, 3.115, 3.161], "rev-vdW-DF2": [3.078, 3.004, 3.078], "optB86b-vdW": [3.073, 3.002, 3.073], "LDA": [2.948, 2.863, 2.947]}, "potential's_step_mV": {"r²SCAN+rVV10": -0.7, "rev-vdW-DF2": -5.8, "optB86b-vdW": -7.1, "LDA": -10.9}, "methods_agree_on_its_sign": "too small to tell in some", "polarisation_pC_per_m": {"r²SCAN+rVV10": -0.006, "rev-vdW-DF2": -0.051, "optB86b-vdW": -0.063, "LDA": -0.097}, "rise_of_the_mean_potential_at_the_atoms_from_each_layer_to_the_next_mV": {"r²SCAN+rVV10": [14.7, -1.7, -13.7], "rev-vdW-DF2": [22.5, -9.3, -19.5], "rev-vdW-DF2 with spin–orbit coupling": [22.7, -9.5, -19.5], "optB86b-vdW": [20.9, -9.6, -18.6], "LDA": [22.8, -15.6, -18.5]}, "electrons_moved_up_across_each_gap_1e12_per_cm2": {"r²SCAN+rVV10": [-0.14, 0.32, 0.1]}, "gap_eV": {"r²SCAN+rVV10": 1.188, "rev-vdW-DF2": 0.616, "rev-vdW-DF2 with spin–orbit coupling": 0.598, "optB86b-vdW": 0.69, "LDA": 0.698, "HSE06": 1.52}, "valence_and_conduction_edges_against_the_vacuum_above_eV": {"r²SCAN+rVV10": [-5.735, -4.547], "rev-vdW-DF2": [-5.651, -5.036], "rev-vdW-DF2 with spin–orbit coupling": [-5.625, -5.026], "optB86b-vdW": [-5.625, -4.935], "LDA": [-5.573, -4.875], "HSE06": [-5.942, -4.422]}, "their_places": {"r²SCAN+rVV10": ["0.11 of the way from Γ to K, with 15%, 36%, 35% and 14% on the layers from the bottom", "Γ, with 19%, 30%, 31% and 20% on the layers from the bottom"], "rev-vdW-DF2 with spin–orbit coupling": ["0.15 of the way from Γ to K, with 15%, 35%, 35% and 16% on the layers from the bottom", "Γ, with 22%, 26%, 28% and 24% on the layers from the bottom"], "HSE06": ["0.11 of the way from Γ to K, with 14%, 36%, 35% and 14% on the layers from the bottom", "Γ, with 18%, 30%, 32% and 20% on the layers from the bottom"]}, "r²SCAN+rVV10_structure": {"cell_A": [[3.4685, -2.0026, 0.0], [3.4685, 2.0026, 0.0], [0.0, 0.0, 45.0]], "fractional_positions": {"Se": "0.0000 0.0000 0.1575; 0.0000 0.0000 0.2764; 0.3333 0.3333 0.3466; 0.3333 0.3333 0.4654; 0.0000 0.0000 0.5346; 0.0000 0.0000 0.6534; 0.6667 0.6667 0.7236; 0.6667 0.6667 0.8425", "In": "0.3333 0.3333 0.1860; 0.3333 0.3333 0.2479; 0.0000 0.0000 0.3750; 0.0000 0.0000 0.4370; 0.6667 0.6667 0.5630; 0.6667 0.6667 0.6250; 0.0000 0.0000 0.7521; 0.0000 0.0000 0.8140"}}, "notes_on_the_results": {"doubts": ["At HSE06's coarser settings r²SCAN+rVV10's step is 0.0 mV, in place of -0.7, so HSE06's isn't given."]}, "run_times": ["r²SCAN+rVV10 relaxation in VASP, 3 runs (4 atoms): 139 to 314 s each on 8 vCPUs (AMD EPYC, Intel Xeon).", "r²SCAN+rVV10 relaxation in VASP (16 atoms): 4,524 s on 16 vCPUs (Intel Xeon).", "r²SCAN+rVV10 single point and bands in VASP (16 atoms): 624 s on 32 vCPUs (AMD EPYC).", "rev-vdW-DF2 relaxation in VASP, 2 runs (4 atoms): 170 to 203 s each on 8 vCPUs (AMD EPYC).", "rev-vdW-DF2 relaxation in VASP (16 atoms): 638 s on 16 vCPUs (AMD EPYC).", "rev-vdW-DF2 single point and bands in VASP (16 atoms): 399 s on 16 vCPUs (AMD EPYC).", "rev-vdW-DF2 single point and bands with spin–orbit coupling in VASP (16 atoms): 1,214 s on 32 vCPUs (AMD EPYC).", "optB86b-vdW relaxation in VASP, 2 runs (4 atoms): 135 to 178 s each on 8 vCPUs (AMD EPYC).", "optB86b-vdW relaxation in VASP (16 atoms): 452 s on 16 vCPUs (AMD EPYC).", "optB86b-vdW single point and bands in VASP (16 atoms): 365 s on 16 vCPUs (AMD EPYC).", "LDA relaxation in VASP, 2 runs (4 atoms): 49 to 68 s each on 8 vCPUs (AMD EPYC).", "LDA relaxation in VASP (16 atoms): 610 s on 16 vCPUs (AMD EPYC).", "LDA single point and bands in VASP (16 atoms): 263 s on 16 vCPUs (Intel Xeon).", "r²SCAN+rVV10 single points with spin in VASP (16 atoms): 1,940 s on 16 vCPUs (AMD EPYC).", "r²SCAN+rVV10 single points of the layers, together and alone, in VASP (16 atoms): 1,945 s on 16 vCPUs (Intel Xeon).", "HSE06-D3(BJ) single point in VASP (16 atoms): 2,224 s on 32 vCPUs (AMD EPYC)."]}